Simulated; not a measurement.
{"formula": "Sn4GeSe5", "space_group": "I4", "property": "Seebeck coefficient against doping and temperature", "of": {"carriers": "electrons"}, "method": {"name": "Boltzmann equation at a constant relaxation time, on HSE06's bands with spin–orbit coupling, as our own script fitted them to its levels and r²SCAN's", "program": "The DFT code and BoltzTraP2 26.3.1", "known_error": "In our tests on 16 doped crystals with gaps under 1 eV in r²SCAN, it missed 66 measured coefficients by 20 μV/K in the median, and nine in ten by under 70."}, "notes": ["BoltzTraP2 interpolated the bands from 663 k-points that symmetry leaves distinct, and misses further points near the edges by about 5 meV.", "Each mass is that of one parabolic band with as many electrons and the same conductivity or Seebeck coefficient. Those are of the electrons alone, and count the undoped crystal's own among them.", "The values without an axis are for grains of all orientations side by side.", "While one sign of carrier conducts, the coefficient depends on how the relaxation time changes with energy, and not on its length. The second set of values has scattering in proportion to the density of states, which in doped crystals missed measurements by more, nearly always falling short, and sometimes had the wrong sign.", "Doping only moves the Fermi level in the static crystal's bands, which is crude at 10²¹ per cm³. Phonon drag and polarons are left out, and whether the crystal can be so doped or so heated isn't calculated.", "The remaining notes are on the crystal's structure and ground state.", "With spin–orbit coupling a gap in r²SCAN+rVV10 is usually too narrow, so it needn't be nearer the real one than the gap without."], "caution": "Some of these results are doubtful; see the notes after them.", "structure": {"cell": {"a": 9.36, "c": 5.984}, "sites": [["Sn", "8c", 0.1005, 0.3005, 0], ["Ge", "2a", 0, 0, 0.4804], ["Se", "2a", 0, 0, 0.0498], ["Se", "8c", 0.099, 0.2902, 0.525]], "relaxed_in": "r²SCAN+rVV10", "starting_structure": "a calculated one from the Alexandria database"}, "values": {"net_doping_per_cm3": [1e+18, 1e+19, 1e+20, 1e+21], "seebeck_coefficient_microvolt_per_K": {"300 K": [-432, -236, -73, -24], "600 K": [-153, -303, -146, -52], "900 K": [-20, -152, -197, -82]}, "seebeck_coefficient_with_scattering_by_density_of_states_microvolt_per_K": {"300 K": [-405, -211, -40, -3], "600 K": [-127, -255, -84, -9], "900 K": [-38, -129, -122, -17]}, "seebeck_coefficient_by_axis_microvolt_per_K": {"a": {"300 K": [-432, -236, -72, -22], "600 K": [-134, -300, -144, -49], "900 K": [2, -134, -193, -79]}, "c": {"300 K": [-432, -236, -75, -30], "600 K": [-202, -310, -151, -59], "900 K": [-81, -197, -207, -87]}}, "conductivity_over_relaxation_time_1e18_per_ohm_m_s": {"300 K": [0.2, 1.9, 16, 90], "600 K": [0.5, 1.7, 14, 87], "900 K": [2.4, 2.8, 13, 83]}, "conductivity_over_relaxation_time_by_axis_1e18_per_ohm_m_s": {"a": {"300 K": [0.21, 2.1, 17, 90], "600 K": [0.54, 1.8, 15, 87], "900 K": [2.7, 3.0, 13, 83]}, "c": {"300 K": [0.17, 1.7, 14, 89], "600 K": [0.4, 1.5, 13, 87], "900 K": [1.9, 2.3, 12, 83]}}, "undoped_seebeck_coefficient_microvolt_per_K": {"300 K": -77, "600 K": -30, "900 K": -3}, "undoped_seebeck_coefficient_with_scattering_by_density_of_states_microvolt_per_K": {"300 K": 13, "600 K": -21, "900 K": -26}, "undoped_seebeck_coefficient_by_axis_microvolt_per_K": {"a": {"300 K": -56, "600 K": -9, "900 K": 19}, "c": {"300 K": -137, "600 K": -90, "900 K": -64}}, "undoped_conductivity_over_relaxation_time_1e18_per_ohm_m_s": {"300 K": 0.0071, "600 K": 0.46, "900 K": 2.4}, "undoped_conductivity_over_relaxation_time_by_axis_1e18_per_ohm_m_s": {"a": {"300 K": 0.0077, "600 K": 0.51, "900 K": 2.7}, "c": {"300 K": 0.0057, "600 K": 0.36, "900 K": 1.9}}, "undoped_carriers_of_each_sign_per_cm3": {"300 K": 1.9e+16, "600 K": 1.5e+18, "900 K": 9e+18}, "fermi_level_above_the_conduction_band_bottom_eV": {"300 K": [-0.07, -0.01, 0.1, 0.38], "600 K": [-0.16, -0.07, 0.08, 0.37], "900 K": [-0.17, -0.13, 0.03, 0.35]}, "conductivity_mass_in_electron_masses": {"300 K": [0.14, 0.15, 0.18, 0.31], "600 K": [0.17, 0.17, 0.2, 0.33], "900 K": [0.2, 0.2, 0.22, 0.34]}, "seebeck_mass_in_electron_masses": {"300 K": [0.62, 0.61, 0.54, 0.81], "600 K": [0.6, 0.6, 0.63, 0.89], "900 K": [0.67, 0.67, 0.71, 0.95]}, "highest_power_factor_over_relaxation_time_1e10_W_per_m_K2_s": {"300 K": 12, "600 K": 33, "900 K": 61}, "doping_at_that_power_factor_per_cm3": {"300 K": 2e+19, "600 K": 3e+20, "900 K": 4e+20}, "seebeck_coefficient_at_that_power_factor_microvolt_per_K": {"300 K": -165, "600 K": -92, "900 K": -121}, "with_a_coefficient_of_at_least_100_microvolt_per_K": {"highest_power_factor_over_relaxation_time_1e10_W_per_m_K2_s": {"600 K": 32}, "doping_at_that_power_factor_per_cm3": {"600 K": 3e+20}, "seebeck_coefficient_at_that_power_factor_microvolt_per_K": {"600 K": -101}}, "gap_of_these_bands_eV": 0.34}, "ground_state": {"method": "r²SCAN+rVV10", "program": "dft", "energy_above_hull_meV_per_atom": 54, "magnetic_order": "none"}, "notes_on_the_results": {"notes": ["The bands are r²SCAN's, corrected by a fit to HSE06's own levels at 36 k-points. Near the edges the fit misses a point that is left out of it by about 3 meV, on average.", "The bands have a gap of 0.34 eV, against a gap of 0.28 eV in r²SCAN with spin–orbit coupling. HSE06 was made self-consistent on a thin k-mesh, which can widen a narrow gap by about 0.05 eV.", "Within 0.3 eV of their bottom, the conduction bands have minima at a point near k = (0.42, 0.03, 0.44) (4 valleys, in one spin–orbit branch) and at a point near k = (0.43, 0.04, 0.44) (4 valleys, in one spin–orbit branch, 0.19 eV higher). Here k is in the reciprocal axes of the conventional cell. Valleys with a barrier of under 15 meV between them count as one. Where the coupling parts the spins, a valley that is named for a point may lie beside it.", "The undoped crystal's own electrons and holes change the coefficient by 10 μV/K or more up to 10¹⁹ per cm³ at 600 K and up to 10¹⁹ at 900 K, and the second set's often at heavier doping and lower temperature too. Those values hang on the gap, and on giving electrons and holes the same relaxation time.", "The undoped values hang on the gap, and the coefficient above all on the assumption that electrons and holes have the same relaxation time. At 300 K the two sets disagree even in its sign, so the bands alone don't settle it. At 300 K they hold only for a perfect crystal, since a real one's defects can outnumber so few carriers.", "The highest power factor is sought among the dopings of 10¹⁷ to 10²¹ per cm³ that give the coefficient the carriers' own sign, and leave the Fermi level within 0.5 eV of the gap. At 600 K its coefficient is under 100 μV/K in size, so the carriers' own conduction of heat would leave a poor thermoelectric.", "The remaining notes are on the crystal's structure and ground state.", "In r²SCAN+rVV10, a gap as narrow as this crystal's is often half the real one, or less."]}, "run_times": {"this_property": ["r²SCAN single point, 2 runs (10 atoms): 9 s (32 k-points) and 19 s (160 k-points) on 4 vCPUs (AMD EPYC).", "r²SCAN single point with band energies, 3 runs (10 atoms, 96 k-points): from 12 s (bands at 119 k-points) to 15 s (bands at 92 k-points) on 16 vCPUs (AMD EPYC), summing to 41 s.", "r²SCAN single point with band energies, 2 runs (10 atoms, 96 k-points): 14 s (bands at 17 k-points) and 17 s (bands at 44 k-points) on 4 vCPUs (AMD EPYC).", "r²SCAN+SOC single point with band energies, 12 runs (10 atoms, 81 k-points): from 14 s (bands at 6 k-points) to 95 s (bands at 90 k-points) on 16 vCPUs (Intel Xeon), summing to 11 min.", "Gaussian-process model of a hybrid's correction to the bands, 3 runs: 3 to 4 s each on 4 vCPUs (Intel Xeon), summing to 11 s.", "HSE06+SOC single point with band energies, 4 runs (10 atoms, 3×3×3 k-mesh, light settings): from 99 s (bands at 6 k-points) to 2.2 min (bands at 9 k-points) on 32 vCPUs (Intel Xeon), summing to 7.8 min.", "BoltzTraP2, band interpolation and Boltzmann transport (10 atoms, 16 bands, 663 irreducible k-points): 15 s on 4 vCPUs (Intel Xeon).", "BoltzTraP2, band interpolation and search for valleys (10 atoms, 16 bands, 663 irreducible k-points): 11 s on 4 vCPUs (Intel Xeon).", "Together these used 7.5 vCPU-hours."]}}